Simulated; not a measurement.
{"series": "Ir(MeCp)(cod)* + H* → Ir(cod)* + MeCpH* (MeCpH is 1-methylcyclopentadiene, C6H8) (MeCp is methylcyclopentadienyl, C6H7) (cod is 1,5-cyclooctadiene, C8H12) on Ir(211)", "what_changes": "the layer that covers the face", "about": "These values are gathered from the members' own records, and the series may have further members that aren't given here. A pair of members is compared in the methods that have both. The methods disagree on it if two put it in opposite orders, each by more than any stated margin, and it's otherwise too close to tell if one is within that margin. Signs are counted likewise. A percentage is null where the mean size is within the margin. Agreement between methods doesn't show that they're right.", "quantities": [{"quantity": "the top above the reactants, in eV", "methods_and_checks": ["Plane-wave PAW DFT. rev-vdW-DF2 made the structures and vibrations, from starts that learned potentials proposed, and r²SCAN+rVV10, optB88-vdW and RPBE are single points on those structures. optB88-vdW is close kin to rev-vdW-DF2, so their agreement shows little. RPBE has no dispersion, so it binds large fragments too weakly, to the slab and to each other. A star marks what is adsorbed. Energies are electronic, with no zero-point energy unless they say so. PET-MAD ran with D3 dispersion. A covered cell keeps its whole layer, and no barrier to getting through that is counted. Against 15 barriers of small molecules on Ru, Rh, Ir and NiAl, derived from measurements (three are those of functionals that match molecular beams, one of them RPBE), the mean absolute error was 0.41 eV (46% of the mean size) in rev-vdW-DF2, 0.50 (55%) in r²SCAN+rVV10, 0.35 (39%) in optB88-vdW and 0.16 (18%) in RPBE. On average rev-vdW-DF2 put the 7 from the gas 0.56 eV (77%) too low, the 5 splittings on the surface 0.29 eV (31%) too low and the 3 recombinations 0.28 eV (22%) too high. In rev-vdW-DF2, 29 differences between them of over 0.2 eV (0.87 on average) were 58% off, and 86% had the right sign. So rev-vdW-DF2 missed our pass mark (0.2 eV and 25%, with differences under 50% off and 85% right in sign). RPBE met it. Trends between faces are barely tested. No measured case had a halogen, a precursor or a large ligand, or was on Mo or a silicide. That check is of clean faces. Among spectators only two values were checked, water's binding among O on Ru and CO's barrier to burning among O on Rh (with 0.44 of a layer, against the measured 0.5), and the mean absolute error was 0.18 eV (20% of the mean size) in rev-vdW-DF2, 0.33 (37%) in r²SCAN+rVV10, 0.18 (21%) in optB88-vdW and 0.27 (30%) in RPBE. These are too few for a pass."], "members": [{"member": "none", "rev-vdW-DF2": 1.48, "r²SCAN+rVV10": 1.59, "optB88-vdW": 1.42, "RPBE": 1.55}, {"member": "H*, 10 in the cell, or 5.5 a nm²", "note": "On the lowest proposed path DFT couldn't converge this step's saddle, so the barrier is only an estimate, which may be too high or too low. Its own record lists doubts.", "r²SCAN+rVV10": 0.27, "optB88-vdW": 0.26, "RPBE": 0.36}]}]}